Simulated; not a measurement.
{"material": "amorphous SiO₂/largely crystalline HfO₂ with an oxide layer of 75% Eu and 25% Pr", "family": "dipole layers between amorphous silica and largely crystalline hafnia", "design": {"dopant": "Eu", "codopant": "Pr", "share": 25}, "added_cations_1e14_per_cm2": {"Eu": 5.44, "Pr": 1.81}, "method": "Learned potentials made this structure. NEP89 quenched the two films, and PET-MAD relaxed them, and then, with every mass set to 25 u, melted the middle of the stack at 5000 K, held it at 3200 K for 4.5 ps, cooled it to 1400 K in 9 ps and then to 100 K, and relaxed it. r²SCAN in VASP at 420 eV (PAW, Γ point, dipole correction) then relaxed it for up to 12 steps, towards 0.12 eV/Å. Atoms tagged 0 stayed where the potentials put them, and those tagged 2 moved as one body. A threshold shift is the vacuum step of a blank, which is the same stack with a layer of HfO₂, less this stack's. The learned potential is poor for open 4f shells, so it melted Y in place of Eu, and only the DFT relaxation tells the two apart. There Eu is trivalent, with its 4f electrons held in the core, so their levels are left out of the gap. The learned potential is poor for open 4f shells, so it melted La in place of Pr, and only the DFT relaxation tells the two apart. There Pr is trivalent, with its 4f electrons held in the core, so their levels are left out of the gap. Our DFT code has no PAW file of Eu, Gd or Yb with 4f in the core, so VASP calculated these cells. The undoped ones are our DFT code's.", "check_against_measurements": "This method missed its check: for six elements, differences between mean shifts were 0.32 V off, where 0.25 was allowed and predicting no change gives 0.44. That supports a large change's direction, and not its size. The other quantities are unchecked. No measured shift was compared for Eu. No measured shift was compared for Pr.", "limits": "There is no silicon channel, gate metal or fixed charge, and the layer was put at the interface by hand. The potentials have no explicit long-range electrostatics. PET-MAD's energies favour large dipoles more than r²SCAN's do, so it probably exaggerates differences between layers. The slab's free faces can set its gap. The melt's height is fixed by an assumed volume for each oxide, which the added thickness mostly repeats.", "note": "This is one small glass. Its step scatters from glass to glass by 0.6 to 1.2 V, depending on the layer, so only the mean of many is a prediction. A state's shares are of its weight inside VASP's PAW spheres, and another division would give other shares.", "caution": "Some of these results are doubtful; see the notes after them.", "zero_of_the_shifts": "The blank only adds HfO₂ to HfO₂, which should shift nothing, yet its vacuum step lies 0.26 ± 0.05 V from that of the stack with no layer, for an unknown cause. So the zero of these shifts is unsure by about that much, and those from the blank were mostly more negative than the measured ones.", "threshold_shift_of_all_cells_V": {"mean": -0.383, "standard_error": 0.066, "cells": 128, "mean_from_the_stack_with_no_layer": -0.118}, "r2SCAN": {"vacuum_step_hafnia_less_silica_eV": -0.687, "slab_gap_eV": 4.283, "highest_filled_state_shares": {"O": 0.94, "Si": 0.0, "Hf": 0.06, "Eu": 0.0, "Pr": 0.0}, "lowest_empty_state_shares": {"O": 0.25, "Si": 0.07, "Hf": 0.33, "Eu": 0.33, "Pr": 0.03}, "threshold_shift_V": -1.104, "largest_force_left_eV_per_angstrom": 0.117, "dopants": {"Eu": {"effective_coordination_number": 5.43, "oxygen_bond_angstrom": 2.309, "share_of_its_oxygens_on_Si": 0.43, "share_of_its_oxygens_on_Hf": 0.61}, "Pr": {"effective_coordination_number": 5.25, "oxygen_bond_angstrom": 2.418, "share_of_its_oxygens_on_Si": 0.3, "share_of_its_oxygens_on_Hf": 0.7}}, "Si_O_Si_bridges": 42, "oxygens_on_one_Si": 12, "O_O_bonds": 0}, "structure_from_the_learned_potentials": {"cell_angstrom": [10.5, 10.5, 29.0], "elements": "O O Si O Si O Si O O O O Si O Si O O Si O O O O O O Si O O O O Si O O O Si Si Si O O Si O O Si O Si O O Si Si O O Si O Si Si O Si Si O O O O O O O O O O O Si O O Si Si Hf O O Hf O Hf Hf O O O O O O Hf O Hf O O O O O Hf Hf O Hf Hf O O Hf Hf O O Hf Hf Hf O O Hf O Hf O O O O O O Hf Hf O O O Hf O Hf O O O O O O O O O O O O Hf O O O Hf Hf Eu O Eu Eu O O Eu O O Eu Pr O O O O O Eu O Pr O", "tags": "11100011000100101010111111001111011110100100110001010000101110011011010122222211221222221121222212211121121121211122221212121121112111112112112111111111111111111111", "positions_angstrom": [[7.107, 3.202, 10.54], [3.764, 5.502, 9.795], [8.36, 5.651, 13.47], [10.055, 2.446, 8.839], [4.059, 4.326, 5.889], [10.076, 6.903, 7.681], [1.503, 7.685, 11.046], [8.347, 1.168, 12.862], [9.13, 8.247, 5.802], [6.52, 6.773, 7.644], [8.006, 0.011, 5.734], [4.421, 9.239, 10.616], [5.602, 4.932, 5.823], [1.937, 6.441, 5.581], [1.5, 7.224, 9.523], [5.473, 0.71, 6.472], [4.994, 5.64, 10.867], [7.048, 4.171, 7.876], [1.644, 6.523, 12.106], [9.766, 10.467, 7.587], [8.907, 0.546, 10.121], [5.38, 8.296, 9.637], [4.202, 0.179, 9.858], [3.248, 1.377, 9.353], [6.46, 5.608, 10.062], [8.52, 6.66, 12.162], [3.003, 5.303, 5.043], [2.064, 6.485, 7.207], [9.05, 0.306, 11.71], [7.815, 6.374, 14.793], [1.38, 4.361, 9.078], [10.448, 8.273, 11.15], [3.913, 1.186, 6.316], [8.834, 7.942, 11.225], [7.441, 4.404, 9.492], [5.039, 9.55, 12.068], [9.723, 4.793, 13.79], [9.46, 9.825, 6.097], [5.883, 2.012, 12.64], [7.665, 1.368, 7.929], [1.809, 9.397, 5.839], [8.063, 7.868, 9.762], [6.841, 5.403, 6.821], [6.835, 9.361, 7.848], [8.356, 9.336, 11.997], [10.458, 3.772, 9.637], [6.793, 7.977, 8.703], [0.389, 10.054, 5.314], [3.007, 0.001, 5.606], [6.495, 2.482, 16.615], [3.948, 2.685, 5.597], [3.044, 4.349, 8.911], [1.074, 7.456, 8.042], [0.328, 6.162, 5.276], [9.141, 1.09, 8.604], [9.542, 6.713, 6.154], [3.038, 6.66, 14.526], [3.537, 4.511, 7.37], [3.609, 2.951, 9.575], [2.447, 1.288, 15.826], [9.092, 4.689, 9.626], [3.166, 1.264, 7.761], [1.465, 8.93, 7.402], [0.322, 3.201, 11.156], [2.852, 8.69, 11.133], [2.218, 7.992, 5.077], [2.071, 2.093, 12.708], [6.325, 3.382, 12.008], [8.254, 5.712, 6.041], [1.811, 1.193, 10.104], [6.946, 0.243, 6.978], [1.149, 1.794, 11.443], [9.906, 8.767, 23.519], [2.903, 2.27, 21.95], [8.152, 4.674, 23.946], [8.155, 0.86, 22.431], [9.901, 2.272, 21.948], [4.654, 0.86, 22.434], [5.431, 10.17, 18.561], [8.278, 6.641, 20.088], [2.903, 7.518, 21.934], [1.154, 9.912, 23.951], [0.174, 0.546, 12.008], [8.158, 9.916, 23.952], [9.905, 4.99, 22.131], [6.405, 8.768, 23.523], [6.403, 10.244, 22.142], [1.156, 6.105, 22.414], [5.234, 3.456, 16.679], [8.002, 1.313, 20.312], [4.651, 9.915, 23.957], [0.034, 5.117, 17.444], [9.91, 7.518, 21.931], [2.905, 3.523, 23.532], [6.404, 3.526, 23.527], [8.152, 2.23, 23.903], [3.025, 1.748, 19.694], [9.903, 3.524, 23.53], [9.906, 10.244, 22.135], [1.966, 2.988, 18.413], [9.84, 9.752, 17.158], [10.087, 8.113, 19.848], [4.656, 2.228, 23.907], [6.402, 1.516, 18.008], [6.304, 2.458, 19.91], [1.154, 0.859, 22.43], [3.07, 9.865, 16.497], [2.725, 8.222, 17.594], [1.154, 7.469, 23.89], [9.863, 1.561, 19.596], [1.155, 4.668, 23.947], [0.99, 4.657, 19.043], [6.997, 8.948, 18.652], [3.408, 0.446, 18.222], [6.404, 4.991, 22.126], [8.157, 7.476, 23.885], [6.4, 2.27, 21.947], [2.906, 4.988, 22.133], [2.9, 7.528, 19.596], [8.155, 6.108, 22.412], [10.277, 1.327, 17.591], [4.656, 4.672, 23.948], [1.414, 8.756, 19.992], [2.904, 8.766, 23.522], [1.031, 6.239, 20.285], [1.155, 2.591, 16.461], [1.15, 2.225, 23.904], [4.669, 6.216, 20.203], [4.864, 0.864, 20.292], [10.499, 1.977, 14.909], [6.406, 7.521, 21.933], [2.657, 5.776, 18.307], [9.576, 9.949, 19.233], [4.617, 8.654, 19.631], [1.721, 4.259, 15.548], [6.736, 1.567, 15.284], [4.658, 7.475, 23.885], [6.411, 6.425, 17.844], [6.369, 7.364, 19.705], [2.904, 10.243, 22.138], [10.063, 7.789, 17.843], [5.068, 9.533, 16.706], [4.655, 6.107, 22.413], [4.111, 7.976, 13.448], [6.853, 7.981, 16.122], [3.136, 9.568, 14.395], [6.369, 0.134, 13.539], [8.358, 5.025, 18.089], [0.939, 9.516, 15.95], [8.34, 9.511, 15.986], [8.562, 2.793, 14.467], [5.769, 8.482, 14.335], [6.788, 4.178, 19.228], [4.727, 4.84, 18.243], [1.731, 4.627, 13.334], [4.994, 4.279, 11.769], [7.375, 4.29, 13.001], [4.365, 3.252, 19.681], [9.773, 3.59, 19.386], [7.899, 3.39, 16.593], [1.374, 0.401, 14.097], [1.182, 1.152, 20.335], [1.468, 6.718, 16.305], [4.782, 6.817, 11.912]]}, "structure_after_r2SCAN": {"cell_angstrom": [10.5, 10.5, 29.0], "elements": "O O Si O Si O Si O O O O Si O Si O O Si O O O O O O Si O O O O Si O O O Si Si Si O O Si O O Si O Si O O Si Si O O Si O Si Si O Si Si O O O O O O O O O O O Si O O Si Si Hf O O Hf O Hf Hf O O O O O O Hf O Hf O O O O O Hf Hf O Hf Hf O O Hf Hf O O Hf Hf Hf O O Hf O Hf O O O O O O Hf Hf O O O Hf O Hf O O O O O O O O O O O O Hf O O O Hf Hf Eu O Eu Eu O O Eu O O Eu Pr O O O O O Eu O Pr O", "tags": "11100011000100101010111111001111011110100100110001010000101110011011010122222211221222221121222212211121121121211122221212121121112111112112112111111111111111111111", "positions_angstrom": [[7.177, 3.189, 10.513], [3.801, 5.469, 9.801], [8.637, 5.57, 13.35], [10.055, 2.446, 8.839], [4.059, 4.326, 5.889], [10.076, 6.903, 7.681], [1.558, 7.744, 10.994], [8.46, 1.194, 12.733], [9.13, 8.247, 5.802], [6.52, 6.773, 7.644], [8.006, 0.011, 5.734], [4.443, 9.246, 10.55], [5.602, 4.932, 5.823], [1.937, 6.441, 5.581], [1.487, 7.134, 9.515], [5.473, 0.71, 6.472], [5.072, 5.617, 10.818], [7.048, 4.171, 7.876], [1.742, 6.698, 12.158], [9.766, 10.467, 7.587], [8.971, 0.485, 10.089], [5.375, 8.286, 9.573], [4.314, 0.231, 9.845], [3.311, 1.381, 9.344], [6.526, 5.608, 10.026], [8.664, 6.629, 12.08], [3.003, 5.303, 5.043], [2.064, 6.485, 7.207], [9.18, 0.266, 11.664], [8.216, 6.223, 14.752], [1.419, 4.333, 9.057], [10.498, 8.34, 11.05], [3.913, 1.186, 6.316], [8.906, 7.944, 11.175], [7.498, 4.395, 9.472], [5.092, 9.483, 12.003], [10.033, 4.726, 13.539], [9.46, 9.825, 6.097], [5.96, 2.036, 12.651], [7.665, 1.368, 7.929], [1.809, 9.397, 5.839], [8.074, 7.882, 9.748], [6.841, 5.403, 6.821], [6.835, 9.361, 7.848], [8.45, 9.319, 11.995], [10.492, 3.767, 9.62], [6.793, 7.977, 8.703], [0.389, 10.054, 5.314], [3.007, 0.001, 5.606], [6.9, 2.338, 16.512], [3.948, 2.685, 5.597], [3.075, 4.331, 8.908], [1.074, 7.456, 8.042], [0.328, 6.162, 5.276], [9.141, 1.09, 8.604], [9.542, 6.713, 6.154], [3.344, 6.563, 14.415], [3.537, 4.511, 7.37], [3.675, 2.951, 9.57], [2.823, 1.193, 15.743], [9.14, 4.702, 9.59], [3.166, 1.264, 7.761], [1.465, 8.93, 7.402], [0.374, 3.19, 11.127], [2.85, 8.792, 10.917], [2.218, 7.992, 5.077], [2.246, 2.135, 12.579], [6.452, 3.383, 12.011], [8.254, 5.712, 6.041], [1.854, 1.194, 10.041], [6.946, 0.243, 6.978], [1.234, 1.805, 11.393], [10.403, 8.632, 23.355], [3.4, 2.134, 21.786], [8.648, 4.538, 23.782], [8.652, 0.724, 22.266], [10.398, 2.137, 21.783], [5.15, 0.724, 22.27], [5.88, 10.056, 18.426], [8.749, 6.541, 19.941], [3.4, 7.382, 21.77], [1.651, 9.776, 23.787], [0.295, 0.542, 11.969], [8.654, 9.781, 23.787], [10.402, 4.855, 21.967], [6.902, 8.633, 23.359], [6.9, 10.109, 21.977], [1.653, 5.97, 22.25], [5.611, 3.272, 16.518], [8.493, 1.179, 20.161], [5.148, 9.78, 23.792], [0.567, 4.887, 17.288], [10.406, 7.383, 21.767], [3.402, 3.388, 23.368], [6.901, 3.391, 23.363], [8.649, 2.095, 23.739], [3.518, 1.639, 19.562], [10.4, 3.389, 23.365], [10.403, 10.109, 21.971], [2.494, 2.88, 18.255], [10.322, 9.622, 17.052], [10.561, 7.96, 19.713], [5.153, 2.093, 23.743], [6.85, 1.383, 17.896], [6.798, 2.327, 19.776], [1.652, 0.723, 22.265], [3.504, 9.788, 16.413], [3.24, 8.114, 17.482], [1.651, 7.334, 23.725], [10.354, 1.406, 19.465], [1.652, 4.532, 23.783], [1.48, 4.496, 18.927], [7.45, 8.841, 18.491], [3.88, 0.342, 18.104], [6.901, 4.856, 21.962], [8.654, 7.34, 23.721], [6.897, 2.135, 21.782], [3.403, 4.853, 21.969], [3.388, 7.408, 19.469], [8.652, 5.973, 22.248], [10.772, 1.178, 17.477], [5.153, 4.537, 23.783], [1.884, 8.598, 19.835], [3.401, 8.631, 23.357], [1.488, 6.093, 20.138], [1.565, 2.545, 16.335], [1.647, 2.09, 23.74], [5.151, 6.111, 20.078], [5.352, 0.733, 20.148], [10.882, 1.88, 14.836], [6.903, 7.386, 21.769], [3.095, 5.68, 18.191], [10.059, 9.793, 19.112], [5.094, 8.534, 19.491], [2.116, 4.173, 15.354], [7.123, 1.419, 15.199], [5.155, 7.339, 23.721], [6.858, 6.324, 17.741], [6.831, 7.269, 19.573], [3.401, 10.107, 21.974], [10.501, 7.621, 17.698], [5.513, 9.488, 16.553], [5.152, 5.972, 22.248], [4.441, 7.902, 13.423], [7.312, 7.916, 16.037], [3.62, 9.55, 14.332], [6.511, 0.093, 13.478], [8.841, 4.971, 17.917], [1.424, 9.342, 15.865], [8.872, 9.434, 15.835], [8.93, 2.72, 14.35], [6.153, 8.281, 14.194], [7.293, 4.028, 19.081], [5.175, 4.715, 18.085], [2.044, 4.65, 13.185], [5.119, 4.307, 11.787], [7.576, 4.268, 12.929], [4.872, 3.115, 19.57], [10.301, 3.429, 19.253], [8.29, 3.26, 16.488], [1.752, 0.292, 13.987], [1.682, 1.029, 20.182], [1.918, 6.609, 16.27], [4.836, 6.84, 11.783]]}, "notes_on_the_results": {"known_limit": "Where our DFT code holds a lanthanide's 4f shell in the core, it uses pslibrary's PAW files with an added f projector. That projector was set by agreement with VASP, so a repeat in VASP isn't wholly independent. "}, "run_times": ["melt and quench of 2 cells with the learned potential PET-MAD, 64 runs (164 atoms): 2,054 to 5,279 s each on 4 vCPUs (AMD EPYC, Intel Xeon).", "r²SCAN relaxation in VASP, 128 runs (164 atoms): 1,186 to 5,922 s each on 16 vCPUs (AMD EPYC, Intel Xeon).", "HSE06 single point in VASP, 4 runs (164 atoms): 1,214 to 2,394 s each on 16 vCPUs (AMD EPYC)."]}